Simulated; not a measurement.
{"formula": "TaNbVO6", "space_group": "P-31c", "property": "magnetocrystalline anisotropy and orbital moments", "method": {"name": "r²SCAN with spin–orbit coupling, in the projected form, by second variation", "program": "dft", "known_error": "On insulators with first-row d³ or high-spin d⁵ ions in our tests, it missed the measured anisotropy by up to 0.35 meV per magnetic atom. On eight of those in the DFT code, second variation missed by up to 0.13 meV, which was half of that crystal's measured value, and gave the wrong sign for one with a tiny anisotropy. r²SCAN has no unique form for spins that can tilt. On 60 random magnets with small cells, in the DFT code but with older PAW data and coarser k-meshes, the spin–orbit part in its multicollinear form, which we trust less, differed from the projected form's by a median of 21%, and had the other sign for 6. In the projected form, second variation came within 10% of self-consistent runs for 56 of the 58 of those that had both."}, "notes": ["Spin–orbit coupling is added to the collinear state by second variation. In r²SCAN the spin moments within atomic spheres are V ±1.95 μB. This calculation leaves out the U, so its moments and gap differ from the ground state's. Without spin–orbit coupling, and on a rough k-mesh, the gap is about 0.7 eV.", "With so heavy an element, second variation can be a third off a self-consistent result.", "The anisotropy is for 0 K, and includes the dipolar energy. We haven't tested the orbital moments against measurements.", "The remaining notes are on the crystal's structure and ground state.", "In our tests on oxides, the gap in r²SCAN with a U missed measured ones by 0.5 eV on average, and was about as often too wide as too narrow.", "r²SCAN+U can choose the wrong magnetic order, or give one to a crystal that really has none."], "structure": {"cell": {"a": 5.063, "c": 9.055}, "sites": [["Ta", "2c", "1/3", "2/3", 0.25], ["Nb", "2b", 0, 0, 0], ["V", "2d", "2/3", "1/3", 0.25], ["O", "12i", 0.0162, 0.3318, 0.1265]], "relaxed_in": "r²SCAN+U (U = 1 eV on V)", "starting_structure": "a calculated one from the Alexandria database"}, "values": {"anisotropy_constant_MJ_per_m3": 0.0079, "anisotropy_energy_meV_per_magnetic_atom": 0.0049, "hard_axis": "[1 0 −0.42]", "direction_is_clear_of_the_known_error": false, "orbital_moments_μB": {"spins along [403]": {"Ta": -0.008, "V": -0.033}, "spins along [120]": {"Ta": -0.003, "V": -0.03}}}, "ground_state": {"method": "r²SCAN+U", "program": "dft", "energy_above_hull_meV_per_atom": 39, "magnetic_order": "antiferromagnetic"}, "notes_on_the_results": {"notes": ["In the calculated order, spins are opposed in 2/3 of the V–V pairs at 5.06 Å and in 1/3 at 5.39 Å. The real crystal's pattern can be another.", "The easiest direction comes out as [403]. Spins along [120] cost 0.0049 meV per magnetic atom more, and along [1 0 −0.42], the hardest, 0.1797. The barrier between the first two is K = 0.0079 MJ/m³, to within about 0.0033 from the k-points and their smearing. K is less than semilocal functionals usually miss by in an insulator, so which direction is easier isn't settled. The order has less symmetry than the crystal, and this is for the domain whose spins are reversed by the shortest step along [110] and kept by that along a.", "In meV per magnetic atom, the energy along [120] less that along [403] is made of −0.0122 from spin–orbit coupling in second variation and +0.0172 from the dipolar fields between the atoms (without a sample's shape). Half the change in each element's spin–orbit energy is Ta −0.0069, Nb −0.0029, V −0.0033, O −0.0020. That splits what two elements cause together equally between them, and would add up to the first part if second order were exact.", "Orbital moments are means over a site's atoms, projected on orthogonalised (Löwdin) atomic orbitals, in second variation, and positive where parallel to the atom's spin.", "The dipolar part is summed over the spin density of the run without spin–orbit coupling. It leaves out each atom's field on itself, taking an atom to be all the points that lie nearest to it. With touching spheres as the atoms, it would be +0.0191 meV per magnetic atom, in place of +0.0172.", "In its projected form, r²SCAN sees the spin density only along the direction that is being tested, so a tilt of the spins away from that direction has no exchange field.", "The finest k-mesh has 360 points, with a smearing of 0.05 eV. The directions are compared by their free energies at that smearing. The PAW data and the cutoff, of 594 eV, are the defaults of the DFT code."]}, "run_times": {"this_property": ["r²SCAN single point (36 atoms, 45 k-points, spin-polarised): 35 s on 8 vCPUs (Intel Xeon).", "NumPy and SciPy, dipolar sum over the spin density: 18 s on 8 vCPUs (Intel Xeon).", "r²SCAN single point with force-theorem magnetic anisotropy, continued from the converged state (36 atoms, 45 k-points, 360-point k-mesh for the non-self-consistent bands, spin-polarised): 7.4 min on 8 vCPUs (Intel Xeon).", "Together these used 66 vCPU-minutes."]}}